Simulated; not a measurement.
{"formula": "RbMnVCl6", "space_group": "C2", "property": "magnetic ground state among collinear orders", "method": {"name": "r²SCAN+U+rVV10 (U = 1.7 eV on Mn and 1 eV on V)", "program": "dft", "known_error": "On oxides and halides with a U in our tests, it told rightly whether a magnet has a net moment or is an antiferromagnet in 158 of 184, missed measured ordered moments by 0.3 μB on average, and gave an order to 10 of 11 that really have none. Its competing phases and elements may have used any of our builds. Put on one zero, their energies agreed within 0.13 meV per atom in nine of ten, but about one magnetic run in fifty ended in another state."}, "notes": ["The moments are spins alone, and a site's is that within a sphere whose radius is about 0.4 of its atom's shortest bond.", "The crystal's structure is within 0.1 Å of space group P312.", "In our tests on five chlorides and bromides, the gap in r²SCAN with a U was up to 1.5 eV too narrow.", "With a U, an order of the d orbitals can distort a crystal far more than it really does."], "caution": "Some of these results are doubtful; see the notes after them.", "values": {"magnetic_order": "ferromagnetic", "kind_of_order_is_decided_in_this_method": false, "net_moment_μB_per_formula_unit": 7.0, "magnetisation_T": 0.32, "site_moments_μB": {"Mn": 4.49, "V": 1.76}, "list_of_orders": [{"order": "spins opposed in none of the Mn–V pairs at 3.69 Å, none at 3.71 Å, all of the Mn–Mn pairs at 7.19 Å and none of the Mn–V pairs at 7.39 Å", "energy_meV_per_magnetic_atom": 0.0}, {"order": "parallel spins", "energy_meV_per_magnetic_atom": 0}, {"order": "spins opposed in half of the Mn–V pairs at 3.69 Å, none at 3.71 Å, all of the Mn–Mn pairs at 7.19 Å and all of the Mn–V pairs at 7.39 Å", "energy_meV_per_magnetic_atom": 1.2}, {"order": "spins opposed in all of the Mn–V pairs at 3.69 Å, none at 3.71 Å, all of the Mn–Mn pairs at 7.19 Å and none of the Mn–V pairs at 7.39 Å", "energy_meV_per_magnetic_atom": 2.8}, {"order": "Mn opposed to V (spins opposed in all of the Mn–V pairs at 3.69 Å, all at 3.71 Å, none of the Mn–Mn pairs at 7.19 Å and all of the Mn–V pairs at 7.39 Å)", "energy_meV_per_magnetic_atom": 4.7}]}, "structure": {"cell": {"a": 6.4, "b": 11.09, "c": 7.186, "beta": 90.35}, "sites": [["Rb", "2a", 0, 0, 0], ["Mn", "2b", 0, 0.3331, 0.5], ["V", "2b", 0, 0.6674, 0.5], ["Cl", "4c", 0.125, 0.5075, 0.6969], ["Cl", "4c", 0.1727, 0.8105, 0.6947], ["Cl", "4c", 0.1951, 0.1795, 0.6931]], "relaxed_in": "r²SCAN+U+rVV10 (U = 1.7 eV on Mn and 1 eV on V)", "starting_structure": "a calculated one from the Alexandria database"}, "ground_state": {"method": "r²SCAN+U+rVV10", "program": "dft", "energy_above_hull_meV_per_atom": 25}, "notes_on_the_results": {"notes": ["By their coarse meshes of k-points, the list's energies can be several meV off.", "The crystal's relaxation began in space group P312 with 9 atoms in the primitive cell, and didn't keep that symmetry.", "The magnetic order is undecided, since the lowest states are too close to rank with confidence. One of them has opposed spins and no net moment, and the values are for another.", "This is the lowest state found from 13 collinear starts. The list's distances and energies, per Mn or V atom, are from rougher runs with fewer k-points, on the structure relaxed from parallel spins. With the full k-points, and relaxed only where that promised a gain, the best other state lies within 0.1 meV per Mn or V atom of it. In the rougher runs, an opposed order at +2.8 meV per Mn or V atom has a gap in r²SCAN+U+rVV10 that is 0.23 eV wider than parallel spins'. The list leaves out further states, from +1.3 up.", "The electrons with a U may settle in several states, and this is the lowest that a search found in this cell. The orbitals with a U have less symmetry than the starting structure, and the atoms were free to follow. A run that starts from free atoms' orbitals, with high parallel spins, ends instead in a metal. That lies 41 meV per atom above the lowest state that a search of the orbitals finds, with both on a starting guess that a learned potential had relaxed and DFT hadn't."]}}